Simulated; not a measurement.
{"step": "CH2C(O)O* → CH2* + CO2*", "face": "Co(0001)", "about": "Part of a network of reactions for the thermal atomic layer deposition of Co on itself. The slab was cut from the crystal at rev-vdW-DF2's lattice (a = 2.478, c = 4.003 Å), and is 6.0 Å thick, with its lowest 50% of atoms held. It's a magnet in rev-vdW-DF2, with up to 1.7 μB on an atom, and the learned potentials that proposed its structures take no spin. In rev-vdW-DF2's tests of this slab with Cl, CO and an adatom, a finer k-mesh than the energies' moved an energy of adsorption by up to 0.02 eV (1.2%), a wider cell (where the site was the same) by 0.01 eV (0.7%), and more held layers by 0.02 eV (0.9%), where the percentages are of those energies' mean size. r²SCAN+rVV10 makes the clean slab a stronger magnet than rev-vdW-DF2 does (1.80 μB an atom against 1.67), and can stand apart on it: counted from CH₄ and H₂, it puts a C atom 0.67 eV higher, against at most 0.13 on the pure metals without spin.", "method": "Plane-wave PAW DFT in our DFT code. rev-vdW-DF2 made the structures and vibrations, from starts that learned potentials proposed, and r²SCAN+rVV10, optB88-vdW and RPBE are single points on those structures. optB88-vdW is close kin to rev-vdW-DF2, so their agreement shows little, and RPBE has no dispersion, so it binds large fragments too weakly. A star marks what is adsorbed. Each fragment is alone in its cell on a clean face, where a film that grows is crowded and rough. Energies are electronic, with no zero-point energy unless they say so. The slab is Co64, with its lowest 32 atoms held, in a cell of 0.85 nm² by 22.5 Å, with a dipole correction. Its k-mesh is 2×2 shifted for structures and 3×3 shifted for energies, which are extrapolated from a Gaussian smearing of 0.2 eV. Each energy had a search for lower electronic states. rev-vdW-DF2's also tested for a magnet, and the other methods have spin only where it found one. Wavenumbers are with the slab held still, so by the reduced mass the stretch of a bond to one of its atoms is too low, by up to about half where that atom is much the lighter. Reactants and products are each at their lowest found, and apart, from runs that aren't among those timed here. Atoms count as bonded within 1.22 times the sum of their covalent radii plus 0.1 Å, and hollows of different stacking aren't told apart.", "search": "The learned potential PET-MAD began 18 scans and 40 guesses with the bonds half made, and refined the lowest, which it also tried at 24 other places. Another learned potential climbed from 32 copies of the lowest tops. DFT tried 3 of the lowest paths, and a lower one may exist. Moves between sites and conformers are taken to be faster than the step. One calculator jumped between all these structures, which is the likely cause of any warning on its trajectory's energy.", "known_errors": ["Against 15 barriers of small molecules on Ru, Rh, Ir and NiAl, derived from measurements (three are those of functionals that match molecular beams, one of them RPBE), the mean absolute error was 0.41 eV (46% of the mean size) in rev-vdW-DF2, 0.50 (55%) in r²SCAN+rVV10, 0.35 (39%) in optB88-vdW and 0.16 (18%) in RPBE. On average rev-vdW-DF2 put the 7 from the gas 0.56 eV (77%) too low, the 5 splittings on the surface 0.29 eV (31%) too low and the 3 recombinations 0.28 eV (22%) too high. In rev-vdW-DF2, 29 differences between them of over 0.2 eV (0.87 on average) were 58% off, and 86% had the right sign. So rev-vdW-DF2 missed our pass mark (0.2 eV and 25%, with differences under 50% off and 85% right in sign). RPBE met it. Trends between faces are barely tested. No measured case had a halogen, a precursor or a large ligand, or was on Mo or a silicide.", "A random 162 steps were searched again on PET-MAD alone, about three times as hard and from another seed. In rev-vdW-DF2 its top was over 0.1 eV lower (about 14% of a typical barrier) in 24, and that much higher in 11. Only 10 of the lower ones were converged saddles that lead to the products, and those were at most 0.5 eV lower.", "As a test of the program alone, VASP made r²SCAN+rVV10 single points on the same structures for 1099 steps of smaller fragments without spin. Its barriers differed from our DFT code's by a mean 0.004 eV (0.6% of their mean size), and by at most 0.03."], "outcome": "The top is a saddle that was converged on DFT's forces, with a negative curvature along its mode. DFT relaxations from its two sides gave the structures before and after it. Those could stop at 0.05 eV/Å, so either may be a shelf and no true minimum.", "top_above_the_reactants_eV": {"rev-vdW-DF2": 0.67, "r²SCAN+rVV10": 0.92, "optB88-vdW": 0.73, "RPBE": 0.68, "range": "0.25 eV, 33% of their mean size (0.25 eV without RPBE)"}, "reaction_energy_eV": {"rev-vdW-DF2": 0.32, "r²SCAN+rVV10": 0.78, "optB88-vdW": 0.31, "RPBE": -0.37, "range": "1.15 eV, 258% of their mean size (0.47 eV without RPBE)", "signs": "differ, but only by RPBE's"}, "rates": {"about": "By transition-state theory, at kT/h over the highest in free energy of the top and the two sides, with no tunnelling, diffusion or count of equivalent paths. Where two fragments meet, a constant is per site, and is to be multiplied by both coverages. The adsorbate's atoms vibrate harmonically on a rigid slab, with imaginary modes and those under 50 cm⁻¹ raised to that, which understates the entropy of what is loosely bound.", "°C": [200, 300, 400], "forward": {"rev-vdW-DF2_zero_point_change_to_the_top_eV": -0.1, "rev-vdW-DF2_prefactor_over_the_top_at_300_°C_per_s": "6.7e+12", "log10_rate_constant_per_s": {"rev-vdW-DF2": [6.7, 7.9, 8.7], "r²SCAN+rVV10": [4.1, 5.7, 6.8], "optB88-vdW": [6.1, 7.3, 8.2], "RPBE": [6.5, 7.7, 8.5], "range": [2.6, 2.2, 1.9], "range_without_RPBE": [2.6, 2.2, 1.9]}}, "backward": {"rev-vdW-DF2_zero_point_change_to_the_top_eV": -0.01, "rev-vdW-DF2_prefactor_over_the_top_at_300_°C_per_s": "1.6e+10", "log10_rate_constant_per_s": {"rev-vdW-DF2": [6.7, 7.2, 7.7], "r²SCAN+rVV10": [8.9, 9.1, 9.2], "optB88-vdW": [5.8, 6.6, 7.1], "RPBE": [-0.9, 1.0, 2.3], "range": [9.8, 8.1, 6.9], "range_without_RPBE": [3.1, 2.5, 2.1]}}}, "in_rev-vdW-DF2": {"apart": {"CH2C(O)O*": "C to 1 Co (×2); O to 2 Co; O to 1 Co", "CH2*": "C to 3 Co; H to 1 Co", "CO2*": "no bond to the slab"}, "along_the_path": {"before": {"eV_against_the_top_on_the_structures_mesh": -0.65, "parting_C1–C4_Å": 1.46, "bonded": "C to 1 Co (×2); O to 1 Co; O to 2 Co"}, "top": {"eV_against_the_top_on_the_structures_mesh": 0.0, "parting_C1–C4_Å": 1.97, "bonded": "C to 3 Co; C to 1 Co; O to 1 Co; O to 2 Co"}, "after": {"eV_against_the_top_on_the_structures_mesh": -0.3, "parting_C1–C4_Å": 2.62, "bonded": "C to 3 Co (×2); H to 1 Co; O to 1 Co (×2)"}}, "at_the_top": {"bonds_to_the_slab_Å": {"C1–Co(s)": [1.96, 2.08, 2.13], "C4–Co(s)": [1.9], "O5–Co(s)": [2.08], "O6–Co(s)": [2.14, 2.15]}, "own_bonds_Å": {"C1–H2": 1.11, "C1–H3": 1.12, "C4–O5": 1.27, "C4–O6": 1.32}, "bader_charge_e": -1.22, "bader_charges_e": {"C1": -0.47, "H2": 0.08, "H3": 0.05, "C4": 1.29, "O5": -1.09, "O6": -1.07}, "work_function_eV": {"clean": 5.21, "with_it": 5.29}, "d_band_centre_of_the_bonded_atoms_when_clean_eV": -1.39, "moment_of_the_cell_μB": {"clean": 106.89, "with_it": 106.0}, "largest_move_of_a_slab_atom_Å": 0.19, "wavenumbers_cm-1": "394i 116 167 201 227 296 331 388 453 513 677 761 860 1031 1296 1349 2770 2925", "structure_Å": "C1 0.00 0.00 1.48; H2 0.84 0.14 2.19; H3 -0.94 0.32 2.00; C4 -0.29 -1.95 1.60; O5 0.66 -2.66 2.07; O6 -1.58 -2.18 1.77; Co(s) -0.01 -1.15 -0.10; Co(s) -1.27 0.96 0.05; Co(s) 1.20 0.94 0.05; Co(s) 1.22 -3.32 0.18; Co(s) -1.34 -3.37 0.01; Co(s) -2.54 -1.24 0.10"}}, "run_times": ["a search for a fragment's poses with the learned potential PET-MAD (70 atoms): 382 s on 16 vCPUs (AMD EPYC).", "a search for a step's saddles with the learned potential PET-MAD (70 atoms): 585 s on 16 vCPUs (Intel Xeon).", "rev-vdW-DF2 search for a saddle and its ends in our DFT code, with the learned potential PET-MAD choosing the steps (70 atoms): 1,017 s on 16 vCPUs (AMD EPYC).", "rev-vdW-DF2 relaxation of a slab in our DFT code (64 atoms): 82 s on 16 vCPUs (Intel Xeon).", "rev-vdW-DF2 single point on a slab in our DFT code, with a search for lower electronic states, 3 runs (64 to 70 atoms): 138 to 294 s each on 16 vCPUs (AMD EPYC, Intel Xeon).", "r²SCAN+rVV10 single point on a slab in our DFT code, with a search for lower electronic states, 2 runs (64 to 70 atoms): 241 to 385 s each on 16 vCPUs (AMD EPYC, Intel Xeon).", "optB88-vdW single point on a slab in our DFT code, with a search for lower electronic states, 2 runs (64 to 70 atoms): 199 to 277 s each on 16 vCPUs (Intel Xeon).", "RPBE single point on a slab in our DFT code, with a search for lower electronic states, 2 runs (64 to 70 atoms): 124 to 158 s each on 16 vCPUs (AMD EPYC).", "searches for saddles and their ends with a learned potential, and not DFT (70 atoms): 12 s on one shared H100.", "rev-vdW-DF2 force constants of an adsorbate by finite differences in our DFT code (70 atoms): 1,372 s on 16 vCPUs (Intel Xeon)."]}